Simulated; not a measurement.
{"material": "amorphous Be₀.₆Ta₀.₄O₁.₆ on GaN", "family": "amorphous insulators on GaN and silicon carbide", "design": {"channel": "GaN", "host": "Be", "guest": "Ta", "share": 0.4, "nitrogen": 0}, "what": "one periodic stack of amorphous Be₀.₆Ta₀.₄O₁.₆ and GaN(0001), with two interfaces", "formula": "Be27Ga120Ta18H18N120O81", "method": "Quenched from the melt with the learned potential PET-MAD, and partly relaxed in r²SCAN with the channel's inner planes held. The barriers use this stack's line-up, HSE06 edges for the channel, and dielectric-dependent PBE0 edges for the vibrating glass. The channel is two mirrored halves, whose backs are capped with hydrogen and face each other across a gap.", "check_against_measurements": {"summary": "Barriers for holes were compared with 18 photoemission values from three groups, mostly of simple oxides on GaN. A change of insulator within one group's values was 0.63 eV off, against 1.03 eV for predicting no change, but among the metal oxides alone it was hardly better than predicting no change. Barriers for electrons failed the same check (1.6 eV off, no better than no change), and oxynitrides, the interface's own dipole and the other properties are unchecked.", "properties": {"barrier for holes": {"bar": "missed, with an error in a change of 0.63 eV, where 0.5 was allowed and predicting no change gives 1.03", "least_change_taken_as_resolved": "0.65 eV"}}, "failed": {"barrier for electrons": "an error in a change of 1.63 eV, against a bar of 0.50 and 1.60 for predicting no change"}}, "known_limit": "Against 12 measured cases on GaN and SiC, ten of this method's conduction edges were within about 0.8 eV, as often high as low. MgO's was about 3 eV too low, and that of an oxide of Al and Ti 1.5 eV too high. So a change in the barrier for electrons between insulators was no better than predicting none.", "caveats": ["By our own rule, a cell is partly crystallised if its cations' strongest Bragg peak is over half a perfect crystal's. Glassy ones have 0.15 to 0.4 of it, and some lie between.", "The hybrid's gaps of these glasses can miss those of real films by about 2 eV either way. Silica's is 9.9 eV against a measured 8.9 (Afanas'ev and Stesmans, 2000), and MgO's barriers on GaN are 2.3 eV for holes and 0.1 for electrons, against a measured 1.2 and 2.8 (Supardan and colleagues, 2019)."], "quench_ps": 14.4, "partly_crystallised": false, "strongest_bragg_peak_of_the_cations": 0.176, "barriers_ev": {"electrons": 1.672, "holes": 1.396}, "r2scan_gap_at_one_k_point_ev": 2.428, "largest_force_left_ev_angstrom": 0.127, "structure_from_learned_potential": {"lattice_angstrom": [[9.567, 5.524, 0.0], [-9.567, 5.524, 0.0], [0.0, 0.0, 44.39]], "sites_fractional": [["Ga", 0.9965, 0.495, 0.6303], ["Ga", 0.1721, 0.8327, 0.6316], ["Ga", 0.0016, 0.9929, 0.6349], ["Ga", 0.1685, 0.3351, 0.6332], ["Ga", 0.3343, 0.6642, 0.6304], ["Ga", 0.3357, 0.1642, 0.6317], ["Ga", 0.5013, 0.498, 0.6286], ["Ga", 0.6685, 0.8342, 0.6316], ["Ga", 0.5046, 0.9975, 0.633], ["Ga", 0.6685, 0.333, 0.6335], ["Ga", 0.8316, 0.6647, 0.6286], ["Ga", 0.835, 0.1656, 0.6342], ["N", 0.1642, 0.6632, 0.6174], ["N", 0.3387, 0.9998, 0.6176], ["N", 0.1661, 0.164, 0.62], ["N", 0.3333, 0.4971, 0.617], ["N", 0.5016, 0.8316, 0.6168], ["N", 0.5005, 0.3285, 0.617], ["N", 0.666, 0.6686, 0.6159], ["N", 0.8401, 0.0009, 0.6189], ["N", 0.6693, 0.1664, 0.6186], ["N", 0.83, 0.4973, 0.6165], ["N", 0.0041, 0.8316, 0.6175], ["N", 0.0009, 0.3285, 0.6177], ["Ga", 0.166, 0.6664, 0.5734], ["Ga", 0.3347, 0.0002, 0.5737], ["Ga", 0.1661, 0.1661, 0.5747], ["Ga", 0.3327, 0.4994, 0.5732], ["Ga", 0.5006, 0.8336, 0.5733], ["Ga", 0.5005, 0.3319, 0.5733], ["Ga", 0.6664, 0.6677, 0.5726], ["Ga", 0.8349, 0.0007, 0.5745], ["Ga", 0.6672, 0.1667, 0.5744], ["Ga", 0.8322, 0.4989, 0.5731], ["Ga", 0.0012, 0.8341, 0.5736], ["Ga", 0.9998, 0.3317, 0.5739], ["N", 0.0, 0.5, 0.5591], ["N", 0.1667, 0.8333, 0.5591], ["N", 0.0, 0.0, 0.5591], ["N", 0.1667, 0.3333, 0.5591], ["N", 0.3333, 0.6667, 0.5591], ["N", 0.3333, 0.1667, 0.5591], ["N", 0.5, 0.5, 0.5591], ["N", 0.6667, 0.8333, 0.5591], ["N", 0.5, 0.0, 0.5591], ["N", 0.6667, 0.3333, 0.5591], ["N", 0.8333, 0.6667, 0.5591], ["N", 0.8333, 0.1667, 0.5591], ["Ga", 0.0, 0.5, 0.5151], ["Ga", 0.1667, 0.8333, 0.5151], ["Ga", 0.0, 0.0, 0.5151], ["Ga", 0.1667, 0.3333, 0.5151], ["Ga", 0.3333, 0.6667, 0.5151], ["Ga", 0.3333, 0.1667, 0.5151], ["Ga", 0.5, 0.5, 0.5151], ["Ga", 0.6667, 0.8333, 0.5151], ["Ga", 0.5, 0.0, 0.5151], ["Ga", 0.6667, 0.3333, 0.5151], ["Ga", 0.8333, 0.6667, 0.5151], ["Ga", 0.8333, 0.1667, 0.5151], ["N", 0.1667, 0.6667, 0.5006], ["N", 0.3333, 1.0, 0.5006], ["N", 0.1667, 0.1667, 0.5006], ["N", 0.3333, 0.5, 0.5006], ["N", 0.5, 0.8333, 0.5006], ["N", 0.5, 0.3333, 0.5006], ["N", 0.6667, 0.6667, 0.5006], ["N", 0.8333, 1.0, 0.5006], ["N", 0.6667, 0.1667, 0.5006], ["N", 0.8333, 0.5, 0.5006], ["N", 0.0, 0.8333, 0.5006], ["N", 1.0, 0.3333, 0.5006], ["Ga", 0.1667, 0.6667, 0.4565], ["Ga", 0.3333, 1.0, 0.4565], ["Ga", 0.1667, 0.1667, 0.4565], ["Ga", 0.3333, 0.5, 0.4565], ["Ga", 0.5, 0.8333, 0.4565], ["Ga", 0.5, 0.3333, 0.4565], ["Ga", 0.6667, 0.6667, 0.4565], ["Ga", 0.8333, 1.0, 0.4565], ["Ga", 0.6667, 0.1667, 0.4565], ["Ga", 0.8333, 0.5, 0.4565], ["Ga", 0.0, 0.8333, 0.4565], ["Ga", 1.0, 0.3333, 0.4565], ["N", 0.0, 0.5, 0.4421], ["N", 0.1667, 0.8333, 0.4421], ["N", 0.0, 0.0, 0.4421], ["N", 0.1667, 0.3333, 0.4421], ["N", 0.3333, 0.6667, 0.4421], ["N", 0.3333, 0.1667, 0.4421], ["N", 0.5, 0.5, 0.4421], ["N", 0.6667, 0.8333, 0.4421], ["N", 0.5, 0.0, 0.4421], ["N", 0.6667, 0.3333, 0.4421], ["N", 0.8333, 0.6667, 0.4421], ["N", 0.8333, 0.1667, 0.4421], ["Ga", 0.0, 0.5, 0.398], ["Ga", 0.1667, 0.8333, 0.398], ["Ga", 0.0, 0.0, 0.398], ["Ga", 0.1667, 0.3333, 0.398], ["Ga", 0.3333, 0.6667, 0.398], ["Ga", 0.3333, 0.1667, 0.398], ["Ga", 0.5, 0.5, 0.398], ["Ga", 0.6667, 0.8333, 0.398], ["Ga", 0.5, 0.0, 0.398], ["Ga", 0.6667, 0.3333, 0.398], ["Ga", 0.8333, 0.6667, 0.398], ["Ga", 0.8333, 0.1667, 0.398], ["N", 0.1667, 0.6667, 0.3836], ["N", 0.3333, 1.0, 0.3836], ["N", 0.1667, 0.1667, 0.3836], ["N", 0.3333, 0.5, 0.3836], ["N", 0.5, 0.8333, 0.3836], ["N", 0.5, 0.3333, 0.3836], ["N", 0.6667, 0.6667, 0.3836], ["N", 0.8333, 1.0, 0.3836], ["N", 0.6667, 0.1667, 0.3836], ["N", 0.8333, 0.5, 0.3836], ["N", 0.0, 0.8333, 0.3836], ["N", 1.0, 0.3333, 0.3836], ["H", 0.3333, 1.0, 0.3606], ["H", 0.1667, 0.1667, 0.3606], ["H", 0.3333, 0.5, 0.3606], ["H", 0.5, 0.8333, 0.3606], ["H", 0.6667, 0.6667, 0.3606], ["H", 0.6667, 0.1667, 0.3606], ["H", 0.8333, 0.5, 0.3606], ["H", 0.0, 0.8333, 0.3606], ["H", 1.0, 0.3333, 0.3606], ["Ga", 0.0021, 0.5021, 0.0012], ["Ga", 0.1659, 0.8294, 0.9978], ["Ga", 0.0033, 0.0038, 0.0015], ["Ga", 0.1672, 0.3339, 0.0046], ["Ga", 0.3298, 0.6603, 0.9998], ["Ga", 0.3319, 0.1699, 0.0022], ["Ga", 0.5027, 0.4957, 0.9998], ["Ga", 0.6654, 0.8343, 0.0008], ["Ga", 0.497, 0.004, 0.9996], ["Ga", 0.671, 0.3381, 0.9998], ["Ga", 0.8363, 0.6656, 0.9992], ["Ga", 0.8351, 0.1702, 0.998], ["N", 0.1691, 0.6688, 0.0152], ["N", 0.3278, 0.9983, 0.014], ["N", 0.1645, 0.1663, 0.017], ["N", 0.3394, 0.5011, 0.0154], ["N", 0.4962, 0.8338, 0.0128], ["N", 0.5022, 0.3304, 0.0156], ["N", 0.6682, 0.6675, 0.0134], ["N", 0.8347, 0.0025, 0.014], ["N", 0.6677, 0.1671, 0.0133], ["N", 0.8362, 0.5024, 0.016], ["N", 0.0026, 0.8355, 0.0133], ["N", 0.9971, 0.3332, 0.0152], ["Ga", 0.167, 0.6673, 0.0585], ["Ga", 0.332, 0.999, 0.0581], ["Ga", 0.1663, 0.1661, 0.0599], ["Ga", 0.3353, 0.5011, 0.0589], ["Ga", 0.499, 0.8334, 0.0578], ["Ga", 0.5008, 0.3332, 0.0588], ["Ga", 0.6672, 0.6664, 0.0579], ["Ga", 0.8339, 0.0012, 0.0582], ["Ga", 0.6673, 0.1672, 0.0577], ["Ga", 0.8337, 0.5003, 0.0588], ["Ga", 0.0007, 0.8331, 0.0579], ["Ga", 0.9983, 0.3331, 0.0588], ["N", 0.0, 0.5, 0.0729], ["N", 0.1667, 0.8333, 0.0729], ["N", 0.0, 0.0, 0.0729], ["N", 0.1667, 0.3333, 0.0729], ["N", 0.3333, 0.6667, 0.0729], ["N", 0.3333, 0.1667, 0.0729], ["N", 0.5, 0.5, 0.0729], ["N", 0.6667, 0.8333, 0.0729], ["N", 0.5, 0.0, 0.0729], ["N", 0.6667, 0.3333, 0.0729], ["N", 0.8333, 0.6667, 0.0729], ["N", 0.8333, 0.1667, 0.0729], ["Ga", 0.0, 0.5, 0.117], ["Ga", 0.1667, 0.8333, 0.117], ["Ga", 0.0, 0.0, 0.117], ["Ga", 0.1667, 0.3333, 0.117], ["Ga", 0.3333, 0.6667, 0.117], ["Ga", 0.3333, 0.1667, 0.117], ["Ga", 0.5, 0.5, 0.117], ["Ga", 0.6667, 0.8333, 0.117], ["Ga", 0.5, 0.0, 0.117], ["Ga", 0.6667, 0.3333, 0.117], ["Ga", 0.8333, 0.6667, 0.117], ["Ga", 0.8333, 0.1667, 0.117], ["N", 0.1667, 0.6667, 0.1314], ["N", 0.3333, 1.0, 0.1314], ["N", 0.1667, 0.1667, 0.1314], ["N", 0.3333, 0.5, 0.1314], ["N", 0.5, 0.8333, 0.1314], ["N", 0.5, 0.3333, 0.1314], ["N", 0.6667, 0.6667, 0.1314], ["N", 0.8333, 1.0, 0.1314], ["N", 0.6667, 0.1667, 0.1314], ["N", 0.8333, 0.5, 0.1314], ["N", 0.0, 0.8333, 0.1314], ["N", 1.0, 0.3333, 0.1314], ["Ga", 0.1667, 0.6667, 0.1755], ["Ga", 0.3333, 1.0, 0.1755], ["Ga", 0.1667, 0.1667, 0.1755], ["Ga", 0.3333, 0.5, 0.1755], ["Ga", 0.5, 0.8333, 0.1755], ["Ga", 0.5, 0.3333, 0.1755], ["Ga", 0.6667, 0.6667, 0.1755], ["Ga", 0.8333, 1.0, 0.1755], ["Ga", 0.6667, 0.1667, 0.1755], ["Ga", 0.8333, 0.5, 0.1755], ["Ga", 0.0, 0.8333, 0.1755], ["Ga", 1.0, 0.3333, 0.1755], ["N", 0.0, 0.5, 0.1899], ["N", 0.1667, 0.8333, 0.1899], ["N", 0.0, 0.0, 0.1899], ["N", 0.1667, 0.3333, 0.1899], ["N", 0.3333, 0.6667, 0.1899], ["N", 0.3333, 0.1667, 0.1899], ["N", 0.5, 0.5, 0.1899], ["N", 0.6667, 0.8333, 0.1899], ["N", 0.5, 0.0, 0.1899], ["N", 0.6667, 0.3333, 0.1899], ["N", 0.8333, 0.6667, 0.1899], ["N", 0.8333, 0.1667, 0.1899], ["Ga", 0.0, 0.5, 0.234], ["Ga", 0.1667, 0.8333, 0.234], ["Ga", 0.0, 0.0, 0.234], ["Ga", 0.1667, 0.3333, 0.234], ["Ga", 0.3333, 0.6667, 0.234], ["Ga", 0.3333, 0.1667, 0.234], ["Ga", 0.5, 0.5, 0.234], ["Ga", 0.6667, 0.8333, 0.234], ["Ga", 0.5, 0.0, 0.234], ["Ga", 0.6667, 0.3333, 0.234], ["Ga", 0.8333, 0.6667, 0.234], ["Ga", 0.8333, 0.1667, 0.234], ["N", 0.1667, 0.6667, 0.2485], ["N", 0.3333, 1.0, 0.2485], ["N", 0.1667, 0.1667, 0.2485], ["N", 0.3333, 0.5, 0.2485], ["N", 0.5, 0.8333, 0.2485], ["N", 0.5, 0.3333, 0.2485], ["N", 0.6667, 0.6667, 0.2485], ["N", 0.8333, 1.0, 0.2485], ["N", 0.6667, 0.1667, 0.2485], ["N", 0.8333, 0.5, 0.2485], ["N", 0.0, 0.8333, 0.2485], ["N", 1.0, 0.3333, 0.2485], ["H", 0.3333, 1.0, 0.2714], ["H", 0.1667, 0.1667, 0.2714], ["H", 0.3333, 0.5, 0.2714], ["H", 0.5, 0.8333, 0.2714], ["H", 0.6667, 0.6667, 0.2714], ["H", 0.6667, 0.1667, 0.2714], ["H", 0.8333, 0.5, 0.2714], ["H", 0.0, 0.8333, 0.2714], ["H", 1.0, 0.3333, 0.2714], ["O", 0.0475, 0.006, 0.8768], ["O", 0.7348, 0.7692, 0.858], ["Be", 0.1557, 0.6535, 0.9477], ["O", 0.5142, 0.9685, 0.6739], ["Be", 0.6659, 0.5948, 0.6841], ["O", 0.8593, 0.656, 0.9587], ["O", 0.6827, 0.3105, 0.7766], ["Be", 0.1709, 0.0816, 0.9452], ["O", 0.0876, 0.6446, 0.8531], ["O", 0.313, 0.1759, 0.7665], ["Ta", 0.3102, 0.0101, 0.7544], ["O", 0.2106, 0.8679, 0.6732], ["O", 0.1038, 0.5314, 0.7772], ["Be", 0.7803, 0.5102, 0.8942], ["Ta", 0.3252, 0.4655, 0.8449], ["Be", 0.6121, 0.1942, 0.7481], ["O", 0.1769, 0.6926, 0.7234], ["O", 0.22, 0.911, 0.8668], ["O", 0.2634, 0.0641, 0.8196], ["Be", 0.3819, 0.2149, 0.8368], ["O", 0.0228, 0.9503, 0.6764], ["Be", 0.5435, 0.6543, 0.7987], ["O", 0.827, 0.8257, 0.916], ["O", 0.0075, 0.5208, 0.9599], ["O", 0.3447, 0.1924, 0.8721], ["O", 0.0286, 0.3987, 0.7231], ["O", 0.987, 0.7863, 0.8344], ["Be", 0.4069, 0.7321, 0.8261], ["O", 0.4942, 0.8088, 0.7204], ["O", 0.648, 0.551, 0.7171], ["O", 0.8383, 0.1579, 0.9558], ["O", 0.3833, 0.9052, 0.9024], ["O", 0.5423, 0.2803, 0.8217], ["O", 0.5275, 0.4898, 0.6691], ["Be", 0.6496, 0.5956, 0.8532], ["O", 0.2167, 0.0139, 0.9198], ["O", 0.3887, 0.9732, 0.7215], ["O", 0.4912, 0.0742, 0.7741], ["O", 0.8156, 0.0616, 0.903], ["O", 0.8115, 0.6738, 0.6695], ["Ta", 0.1867, 0.3586, 0.7158], ["O", 0.523, 0.2466, 0.7294], ["Be", 0.1921, 0.9965, 0.6873], ["Be", 0.2266, 0.4953, 0.7777], ["O", 0.335, 0.1595, 0.675], ["O", 0.1622, 0.3406, 0.964], ["O", 0.6922, 0.5439, 0.9154], ["Be", 0.8057, 0.598, 0.7316], ["O", 0.0046, 0.7549, 0.9032], ["Ta", 0.8363, 0.2579, 0.9096], ["O", 0.7054, 0.3809, 0.9599], ["Be", 0.7912, 0.6811, 0.9312], ["O", 0.8604, 0.2755, 0.8687], ["Be", 0.6221, 0.5903, 0.7488], ["Be", 0.4448, 0.6742, 0.7409], ["O", 0.2965, 0.1896, 0.9624], ["Be", 0.6918, 0.8641, 0.8383], ["Ta", 0.8495, 0.3454, 0.7028], ["Ta", 0.9205, 0.8225, 0.8749], ["O", 0.3313, 0.822, 0.8297], ["O", 0.1865, 0.6218, 0.9113], ["Be", 0.937, 0.6148, 0.842], ["O", 0.0257, 0.0106, 0.7716], ["Be", 0.1189, 0.8475, 0.9269], ["O", 0.8856, 0.5168, 0.8122], ["Ta", 0.1876, 0.8711, 0.8238], ["O", 0.068, 0.167, 0.7191], ["Be", 0.9219, 0.7935, 0.6876], ["Ta", 0.2516, 0.7415, 0.8767], ["Ta", 0.2065, 0.4522, 0.9312], ["Ta", 0.6995, 0.4607, 0.801], ["Be", 0.8605, 0.5028, 0.9482], ["O", 0.1927, 0.8587, 0.7796], ["O", 0.1431, 0.3598, 0.8556], ["O", 0.0491, 0.1311, 0.8237], ["Ta", 0.3204, 0.8021, 0.6982], ["O", 0.6798, 0.8631, 0.9596], ["O", 0.1812, 0.3649, 0.6745], ["O", 0.3174, 0.3814, 0.9153], ["O", 0.8009, 0.9625, 0.7264], ["Ta", 0.4487, 0.0817, 0.9215], ["O", 0.2823, 0.6217, 0.9595], ["Be", 0.5581, 0.1959, 0.796], ["O", 0.6893, 0.8619, 0.6728], ["O", 0.171, 0.9945, 0.7227], ["Ta", 0.9331, 0.2003, 0.8384], ["O", 0.9054, 0.7735, 0.7225], ["O", 0.7384, 0.5767, 0.7667], ["O", 0.8405, 0.4813, 0.7238], ["O", 0.8497, 0.439, 0.9123], ["O", 0.7923, 0.5701, 0.8616], ["O", 0.3175, 0.6722, 0.6707], ["O", 0.7791, 0.0242, 0.8376], ["O", 0.2853, 0.5482, 0.7413], ["Ta", 0.6679, 0.98, 0.7004], ["O", 0.5406, 0.6502, 0.7629], ["Be", 0.3869, 0.3281, 0.9431], ["O", 0.3244, 0.3167, 0.8209], ["Be", 0.9759, 0.4514, 0.7966], ["O", 0.6315, 0.1585, 0.9089], ["O", 0.9441, 0.4475, 0.6691], ["O", 0.8093, 0.1542, 0.6762], ["O", 0.1727, 0.3292, 0.772], ["O", 0.5615, 0.7797, 0.8186], ["Be", 0.2119, 0.0457, 0.8817], ["Be", 0.4169, 0.3342, 0.8911], ["Be", 0.6101, 0.4254, 0.9401], ["O", 0.7072, 0.165, 0.7251], ["O", 0.0157, 0.0227, 0.9574], ["O", 0.4812, 0.4761, 0.8678], ["O", 0.0353, 0.3344, 0.9144], ["O", 0.6531, 0.3263, 0.6758], ["O", 0.4721, 0.0418, 0.9598], ["O", 0.3391, 0.5647, 0.8073], ["Be", 0.128, 0.5561, 0.742], ["O", 0.612, 0.5654, 0.8165], ["O", 0.1652, 0.8003, 0.9558], ["Ta", 0.836, 0.9853, 0.9377], ["O", 0.356, 0.6533, 0.8619], ["Ta", 0.1796, 0.1869, 0.792], ["Ta", 0.4857, 0.3199, 0.6969], ["Ta", 0.9799, 0.9752, 0.7317], ["O", 0.3615, 0.3656, 0.7181], ["O", 0.5043, 0.4601, 0.9599], ["O", 0.4802, 0.2855, 0.9204], ["O", 0.9231, 0.2994, 0.807]]}, "structure_after_r2scan": {"lattice_angstrom": [[9.567, 5.524, 0.0], [-9.567, 5.524, 0.0], [0.0, 0.0, 44.39]], "sites_fractional": [["Ga", 0.9959, 0.4946, 0.6305], ["Ga", 0.1718, 0.8328, 0.6317], ["Ga", 0.0011, 0.9932, 0.6346], ["Ga", 0.1679, 0.3351, 0.6332], ["Ga", 0.3341, 0.6645, 0.6306], ["Ga", 0.3352, 0.1644, 0.6315], ["Ga", 0.5014, 0.4983, 0.6287], ["Ga", 0.6679, 0.8342, 0.6315], ["Ga", 0.5039, 0.9975, 0.6329], ["Ga", 0.6677, 0.3326, 0.6335], ["Ga", 0.8315, 0.6647, 0.6287], ["Ga", 0.8344, 0.1655, 0.6342], ["N", 0.1638, 0.6631, 0.6175], ["N", 0.3382, 0.9999, 0.6176], ["N", 0.1658, 0.1642, 0.6198], ["N", 0.3333, 0.4976, 0.6171], ["N", 0.5011, 0.8317, 0.6167], ["N", 0.5002, 0.3287, 0.6169], ["N", 0.6659, 0.6687, 0.616], ["N", 0.8396, 0.0009, 0.6189], ["N", 0.6689, 0.1664, 0.6186], ["N", 0.8297, 0.4973, 0.6166], ["N", 0.004, 0.8318, 0.6175], ["N", 0.0005, 0.3286, 0.6177], ["Ga", 0.1659, 0.6664, 0.5735], ["Ga", 0.3348, 0.0003, 0.5737], ["Ga", 0.166, 0.1663, 0.5746], ["Ga", 0.3327, 0.4995, 0.5733], ["Ga", 0.5005, 0.8336, 0.5734], ["Ga", 0.5005, 0.332, 0.5733], ["Ga", 0.6664, 0.6677, 0.5727], ["Ga", 0.8349, 0.0009, 0.5745], ["Ga", 0.6671, 0.1668, 0.5745], ["Ga", 0.8322, 0.4989, 0.5732], ["Ga", 0.0011, 0.834, 0.5736], ["Ga", 0.9997, 0.3318, 0.5739], ["N", 0.0, 0.5, 0.5591], ["N", 0.1667, 0.8333, 0.5591], ["N", 0.0, 0.0, 0.5591], ["N", 0.1667, 0.3333, 0.5591], ["N", 0.3333, 0.6667, 0.5591], ["N", 0.3333, 0.1667, 0.5591], ["N", 0.5, 0.5, 0.5591], ["N", 0.6667, 0.8333, 0.5591], ["N", 0.5, 0.0, 0.5591], ["N", 0.6667, 0.3333, 0.5591], ["N", 0.8333, 0.6667, 0.5591], ["N", 0.8333, 0.1667, 0.5591], ["Ga", 0.0, 0.5, 0.5151], ["Ga", 0.1667, 0.8333, 0.5151], ["Ga", 0.0, 0.0, 0.5151], ["Ga", 0.1667, 0.3333, 0.5151], ["Ga", 0.3333, 0.6667, 0.5151], ["Ga", 0.3333, 0.1667, 0.5151], ["Ga", 0.5, 0.5, 0.5151], ["Ga", 0.6667, 0.8333, 0.5151], ["Ga", 0.5, 0.0, 0.5151], ["Ga", 0.6667, 0.3333, 0.5151], ["Ga", 0.8333, 0.6667, 0.5151], ["Ga", 0.8333, 0.1667, 0.5151], ["N", 0.1667, 0.6667, 0.5006], ["N", 0.3333, 1.0, 0.5006], ["N", 0.1667, 0.1667, 0.5006], ["N", 0.3333, 0.5, 0.5006], ["N", 0.5, 0.8333, 0.5006], ["N", 0.5, 0.3333, 0.5006], ["N", 0.6667, 0.6667, 0.5006], ["N", 0.8333, 1.0, 0.5006], ["N", 0.6667, 0.1667, 0.5006], ["N", 0.8333, 0.5, 0.5006], ["N", 0.0, 0.8333, 0.5006], ["N", 1.0, 0.3333, 0.5006], ["Ga", 0.1667, 0.6667, 0.4565], ["Ga", 0.3333, 1.0, 0.4565], ["Ga", 0.1667, 0.1667, 0.4565], ["Ga", 0.3333, 0.5, 0.4565], ["Ga", 0.5, 0.8333, 0.4565], ["Ga", 0.5, 0.3333, 0.4565], ["Ga", 0.6667, 0.6667, 0.4565], ["Ga", 0.8333, 1.0, 0.4565], ["Ga", 0.6667, 0.1667, 0.4565], ["Ga", 0.8333, 0.5, 0.4565], ["Ga", 0.0, 0.8333, 0.4565], ["Ga", 1.0, 0.3333, 0.4565], ["N", 0.0, 0.5, 0.4421], ["N", 0.1667, 0.8333, 0.4421], ["N", 0.0, 0.0, 0.4421], ["N", 0.1667, 0.3333, 0.4421], ["N", 0.3333, 0.6667, 0.4421], ["N", 0.3333, 0.1667, 0.4421], ["N", 0.5, 0.5, 0.4421], ["N", 0.6667, 0.8333, 0.4421], ["N", 0.5, 0.0, 0.4421], ["N", 0.6667, 0.3333, 0.4421], ["N", 0.8333, 0.6667, 0.4421], ["N", 0.8333, 0.1667, 0.4421], ["Ga", 0.0, 0.5, 0.398], ["Ga", 0.1667, 0.8333, 0.398], ["Ga", 0.0, 0.0, 0.398], ["Ga", 0.1667, 0.3333, 0.398], ["Ga", 0.3333, 0.6667, 0.398], ["Ga", 0.3333, 0.1667, 0.398], ["Ga", 0.5, 0.5, 0.398], ["Ga", 0.6667, 0.8333, 0.398], ["Ga", 0.5, 0.0, 0.398], ["Ga", 0.6667, 0.3333, 0.398], ["Ga", 0.8333, 0.6667, 0.398], ["Ga", 0.8333, 0.1667, 0.398], ["N", 0.1667, 0.6667, 0.3836], ["N", 0.3333, 1.0, 0.3836], ["N", 0.1667, 0.1667, 0.3836], ["N", 0.3333, 0.5, 0.3836], ["N", 0.5, 0.8333, 0.3836], ["N", 0.5, 0.3333, 0.3836], ["N", 0.6667, 0.6667, 0.3836], ["N", 0.8333, 1.0, 0.3836], ["N", 0.6667, 0.1667, 0.3836], ["N", 0.8333, 0.5, 0.3836], ["N", 0.0, 0.8333, 0.3836], ["N", 1.0, 0.3333, 0.3836], ["H", 0.3333, 1.0, 0.3606], ["H", 0.1667, 0.1667, 0.3606], ["H", 0.3333, 0.5, 0.3606], ["H", 0.5, 0.8333, 0.3606], ["H", 0.6667, 0.6667, 0.3606], ["H", 0.6667, 0.1667, 0.3606], ["H", 0.8333, 0.5, 0.3606], ["H", 0.0, 0.8333, 0.3606], ["H", 1.0, 0.3333, 0.3606], ["Ga", 0.0007, 0.5035, 0.0011], ["Ga", 0.1652, 0.831, 0.9979], ["Ga", 0.0025, 0.005, 0.0015], ["Ga", 0.166, 0.3354, 0.0043], ["Ga", 0.3288, 0.6618, 0.9998], ["Ga", 0.3313, 0.1715, 0.0019], ["Ga", 0.5016, 0.4969, 0.9996], ["Ga", 0.6645, 0.8354, 0.0006], ["Ga", 0.4965, 0.0061, 0.9998], ["Ga", 0.67, 0.3396, 0.9996], ["Ga", 0.8354, 0.6673, 0.9993], ["Ga", 0.834, 0.1713, 0.9983], ["N", 0.168, 0.6699, 0.0151], ["N", 0.3273, 0.0, 0.014], ["N", 0.1639, 0.1679, 0.0167], ["N", 0.3383, 0.5023, 0.0152], ["N", 0.4957, 0.8355, 0.0126], ["N", 0.5014, 0.3319, 0.0154], ["N", 0.6672, 0.6687, 0.0133], ["N", 0.834, 0.0036, 0.014], ["N", 0.6673, 0.169, 0.0133], ["N", 0.8354, 0.5038, 0.0158], ["N", 0.0019, 0.8369, 0.0133], ["N", 0.9965, 0.3348, 0.0151], ["Ga", 0.1667, 0.6674, 0.0585], ["Ga", 0.3318, 0.9993, 0.0581], ["Ga", 0.1663, 0.1664, 0.0598], ["Ga", 0.3351, 0.5012, 0.0588], ["Ga", 0.4988, 0.8336, 0.0578], ["Ga", 0.5007, 0.3333, 0.0587], ["Ga", 0.667, 0.6665, 0.0578], ["Ga", 0.8338, 0.0012, 0.0583], ["Ga", 0.6672, 0.1676, 0.0578], ["Ga", 0.8335, 0.5005, 0.0587], ["Ga", 0.0006, 0.8333, 0.0579], ["Ga", 0.9983, 0.3334, 0.0588], ["N", 0.0, 0.5, 0.0729], ["N", 0.1667, 0.8333, 0.0729], ["N", 0.0, 0.0, 0.0729], ["N", 0.1667, 0.3333, 0.0729], ["N", 0.3333, 0.6667, 0.0729], ["N", 0.3333, 0.1667, 0.0729], ["N", 0.5, 0.5, 0.0729], ["N", 0.6667, 0.8333, 0.0729], ["N", 0.5, 0.0, 0.0729], ["N", 0.6667, 0.3333, 0.0729], ["N", 0.8333, 0.6667, 0.0729], ["N", 0.8333, 0.1667, 0.0729], ["Ga", 0.0, 0.5, 0.117], ["Ga", 0.1667, 0.8333, 0.117], ["Ga", 0.0, 0.0, 0.117], ["Ga", 0.1667, 0.3333, 0.117], ["Ga", 0.3333, 0.6667, 0.117], ["Ga", 0.3333, 0.1667, 0.117], ["Ga", 0.5, 0.5, 0.117], ["Ga", 0.6667, 0.8333, 0.117], ["Ga", 0.5, 0.0, 0.117], ["Ga", 0.6667, 0.3333, 0.117], ["Ga", 0.8333, 0.6667, 0.117], ["Ga", 0.8333, 0.1667, 0.117], ["N", 0.1667, 0.6667, 0.1314], ["N", 0.3333, 1.0, 0.1314], ["N", 0.1667, 0.1667, 0.1314], ["N", 0.3333, 0.5, 0.1314], ["N", 0.5, 0.8333, 0.1314], ["N", 0.5, 0.3333, 0.1314], ["N", 0.6667, 0.6667, 0.1314], ["N", 0.8333, 1.0, 0.1314], ["N", 0.6667, 0.1667, 0.1314], ["N", 0.8333, 0.5, 0.1314], ["N", 0.0, 0.8333, 0.1314], ["N", 1.0, 0.3333, 0.1314], ["Ga", 0.1667, 0.6667, 0.1755], ["Ga", 0.3333, 1.0, 0.1755], ["Ga", 0.1667, 0.1667, 0.1755], ["Ga", 0.3333, 0.5, 0.1755], ["Ga", 0.5, 0.8333, 0.1755], ["Ga", 0.5, 0.3333, 0.1755], ["Ga", 0.6667, 0.6667, 0.1755], ["Ga", 0.8333, 1.0, 0.1755], ["Ga", 0.6667, 0.1667, 0.1755], ["Ga", 0.8333, 0.5, 0.1755], ["Ga", 0.0, 0.8333, 0.1755], ["Ga", 1.0, 0.3333, 0.1755], ["N", 0.0, 0.5, 0.1899], ["N", 0.1667, 0.8333, 0.1899], ["N", 0.0, 0.0, 0.1899], ["N", 0.1667, 0.3333, 0.1899], ["N", 0.3333, 0.6667, 0.1899], ["N", 0.3333, 0.1667, 0.1899], ["N", 0.5, 0.5, 0.1899], ["N", 0.6667, 0.8333, 0.1899], ["N", 0.5, 0.0, 0.1899], ["N", 0.6667, 0.3333, 0.1899], ["N", 0.8333, 0.6667, 0.1899], ["N", 0.8333, 0.1667, 0.1899], ["Ga", 0.0, 0.5, 0.234], ["Ga", 0.1667, 0.8333, 0.234], ["Ga", 0.0, 0.0, 0.234], ["Ga", 0.1667, 0.3333, 0.234], ["Ga", 0.3333, 0.6667, 0.234], ["Ga", 0.3333, 0.1667, 0.234], ["Ga", 0.5, 0.5, 0.234], ["Ga", 0.6667, 0.8333, 0.234], ["Ga", 0.5, 0.0, 0.234], ["Ga", 0.6667, 0.3333, 0.234], ["Ga", 0.8333, 0.6667, 0.234], ["Ga", 0.8333, 0.1667, 0.234], ["N", 0.1667, 0.6667, 0.2485], ["N", 0.3333, 1.0, 0.2485], ["N", 0.1667, 0.1667, 0.2485], ["N", 0.3333, 0.5, 0.2485], ["N", 0.5, 0.8333, 0.2485], ["N", 0.5, 0.3333, 0.2485], ["N", 0.6667, 0.6667, 0.2485], ["N", 0.8333, 1.0, 0.2485], ["N", 0.6667, 0.1667, 0.2485], ["N", 0.8333, 0.5, 0.2485], ["N", 0.0, 0.8333, 0.2485], ["N", 1.0, 0.3333, 0.2485], ["H", 0.3333, 1.0, 0.2714], ["H", 0.1667, 0.1667, 0.2714], ["H", 0.3333, 0.5, 0.2714], ["H", 0.5, 0.8333, 0.2714], ["H", 0.6667, 0.6667, 0.2714], ["H", 0.6667, 0.1667, 0.2714], ["H", 0.8333, 0.5, 0.2714], ["H", 0.0, 0.8333, 0.2714], ["H", 1.0, 0.3333, 0.2714], ["O", 0.0465, 0.0096, 0.8762], ["O", 0.7324, 0.7719, 0.8579], ["Be", 0.1527, 0.6559, 0.9477], ["O", 0.5133, 0.9704, 0.6739], ["Be", 0.6657, 0.5966, 0.6843], ["O", 0.8543, 0.6573, 0.9586], ["O", 0.6831, 0.3155, 0.7765], ["Be", 0.1699, 0.0863, 0.9447], ["O", 0.086, 0.6484, 0.8532], ["O", 0.3105, 0.1777, 0.766], ["Ta", 0.3109, 0.013, 0.7544], ["O", 0.2099, 0.8692, 0.6731], ["O", 0.1004, 0.5317, 0.7771], ["Be", 0.7775, 0.514, 0.8939], ["Ta", 0.3225, 0.4668, 0.8449], ["Be", 0.6117, 0.1975, 0.7483], ["O", 0.1733, 0.694, 0.7234], ["O", 0.2251, 0.9178, 0.8664], ["O", 0.2609, 0.0672, 0.8193], ["Be", 0.379, 0.2179, 0.8364], ["O", 0.022, 0.9513, 0.6762], ["Be", 0.5436, 0.6573, 0.7988], ["O", 0.8251, 0.8285, 0.9158], ["O", 0.0042, 0.5235, 0.9597], ["O", 0.3406, 0.1965, 0.8715], ["O", 0.0281, 0.4011, 0.7231], ["O", 0.9863, 0.7904, 0.8344], ["Be", 0.4032, 0.7315, 0.8263], ["O", 0.4921, 0.8093, 0.7204], ["O", 0.6494, 0.5574, 0.7173], ["O", 0.8359, 0.1584, 0.956], ["O", 0.381, 0.9063, 0.9035], ["O", 0.5405, 0.2843, 0.8216], ["O", 0.5281, 0.4905, 0.6691], ["Be", 0.6468, 0.5988, 0.8532], ["O", 0.2156, 0.018, 0.9194], ["O", 0.3895, 0.9742, 0.7217], ["O", 0.4924, 0.0789, 0.7741], ["O", 0.8178, 0.067, 0.9028], ["O", 0.8117, 0.6747, 0.6696], ["Ta", 0.1863, 0.3608, 0.7157], ["O", 0.5204, 0.246, 0.7292], ["Be", 0.1907, 0.9975, 0.6872], ["Be", 0.2236, 0.496, 0.7778], ["O", 0.3329, 0.1608, 0.6748], ["O", 0.1611, 0.3428, 0.9637], ["O", 0.6899, 0.548, 0.9151], ["Be", 0.8062, 0.6015, 0.7317], ["O", 0.0066, 0.761, 0.9028], ["Ta", 0.8337, 0.2621, 0.9094], ["O", 0.7027, 0.3829, 0.9596], ["Be", 0.7857, 0.6842, 0.9314], ["O", 0.8572, 0.279, 0.8685], ["Be", 0.623, 0.5945, 0.7491], ["Be", 0.4433, 0.6757, 0.741], ["O", 0.2961, 0.193, 0.9621], ["Be", 0.6888, 0.866, 0.8384], ["Ta", 0.8487, 0.3466, 0.7032], ["Ta", 0.9185, 0.8266, 0.875], ["O", 0.3292, 0.823, 0.8295], ["O", 0.1837, 0.6256, 0.9113], ["Be", 0.9362, 0.6197, 0.842], ["O", 0.0235, 0.0121, 0.7711], ["Be", 0.1188, 0.8525, 0.9269], ["O", 0.886, 0.5203, 0.8123], ["Ta", 0.1869, 0.874, 0.8237], ["O", 0.0689, 0.1693, 0.7189], ["Be", 0.9221, 0.795, 0.6875], ["Ta", 0.2501, 0.7452, 0.8768], ["Ta", 0.2048, 0.4555, 0.9312], ["Ta", 0.6994, 0.4641, 0.8014], ["Be", 0.8572, 0.5055, 0.9482], ["O", 0.1939, 0.8626, 0.7796], ["O", 0.1397, 0.3593, 0.8554], ["O", 0.0458, 0.1332, 0.8231], ["Ta", 0.3185, 0.8026, 0.6984], ["O", 0.6786, 0.8638, 0.9593], ["O", 0.1793, 0.3656, 0.6744], ["O", 0.3147, 0.3839, 0.9149], ["O", 0.8006, 0.9639, 0.7259], ["Ta", 0.4468, 0.0845, 0.9217], ["O", 0.2791, 0.6237, 0.9594], ["Be", 0.5585, 0.2003, 0.7961], ["O", 0.6857, 0.8608, 0.6726], ["O", 0.1716, 0.9973, 0.7225], ["Ta", 0.9306, 0.202, 0.8383], ["O", 0.9065, 0.7748, 0.7223], ["O", 0.7386, 0.5796, 0.7669], ["O", 0.838, 0.483, 0.7237], ["O", 0.8464, 0.4428, 0.9119], ["O", 0.79, 0.5727, 0.8612], ["O", 0.3175, 0.6742, 0.6708], ["O", 0.7758, 0.0263, 0.8376], ["O", 0.2842, 0.5513, 0.7413], ["Ta", 0.667, 0.9806, 0.7], ["O", 0.5396, 0.6527, 0.7631], ["Be", 0.3856, 0.3316, 0.9427], ["O", 0.3222, 0.3197, 0.8204], ["Be", 0.9731, 0.4527, 0.7967], ["O", 0.6283, 0.1609, 0.9083], ["O", 0.9414, 0.4452, 0.6691], ["O", 0.8076, 0.1528, 0.6762], ["O", 0.1717, 0.3313, 0.7716], ["O", 0.5586, 0.7809, 0.8188], ["Be", 0.2113, 0.0489, 0.8813], ["Be", 0.4148, 0.3371, 0.8908], ["Be", 0.6082, 0.4285, 0.9397], ["O", 0.7064, 0.1676, 0.7252], ["O", 0.015, 0.0257, 0.9571], ["O", 0.48, 0.4788, 0.8676], ["O", 0.0328, 0.3399, 0.9143], ["O", 0.6502, 0.3263, 0.6756], ["O", 0.4731, 0.048, 0.96], ["O", 0.3341, 0.5655, 0.8074], ["Be", 0.1277, 0.558, 0.742], ["O", 0.6105, 0.5691, 0.8165], ["O", 0.1627, 0.8031, 0.9557], ["Ta", 0.8347, 0.9886, 0.9377], ["O", 0.3528, 0.6544, 0.862], ["Ta", 0.1779, 0.1888, 0.7917], ["Ta", 0.4836, 0.3197, 0.6967], ["Ta", 0.9796, 0.9769, 0.7313], ["O", 0.3616, 0.3688, 0.7178], ["O", 0.5024, 0.4632, 0.9595], ["O", 0.479, 0.2899, 0.9199], ["O", 0.9196, 0.3003, 0.8069]]}, "definitions": "The barrier for holes is the channel's valence edge less the insulator's, and that for electrons is the insulator's conduction edge less the channel's. By our own rule, the glass's valence edge passes over one filled level for every 20 anions, which in oxides usually puts it 0.2 to 0.7 eV under the highest, and with nitrogen can put it further. Its conduction edge passes over up to as many empty levels that are spread over fewer than ten atoms.", "run_times": ["r²SCAN and HSE06 on the channel's crystal (4 atoms): 11 s on 16 vCPUs (Intel Xeon).", "melt, quench and vibrations of the glass with PET-MAD, 6 runs (117 atoms): 2,863 to 4,003 s each on 4 vCPUs (AMD EPYC).", "r²SCAN relaxation of the glass in the DFT code, 6 runs (117 atoms): 340 to 501 s each on 16 vCPUs (AMD EPYC, Intel Xeon).", "levels of the glass in the DFT code, once with HSE06 and twice with dielectric-dependent PBE0, 6 runs (117 atoms): 192 to 860 s each on 16 vCPUs (AMD EPYC, Intel Xeon).", "melt and quench of the insulator on the channel with PET-MAD, 10 runs (294 atoms): 1,228 to 2,573 s each on 16 vCPUs (AMD EPYC).", "r²SCAN relaxation of the stack in the DFT code, 10 runs (384 atoms): 313 to 788 s each on 16 vCPUs (AMD EPYC, Intel Xeon)."]}